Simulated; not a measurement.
{"series": "H2* → 2 H* on Rh(111)", "what_changes": "the layer that covers the face", "about": "These values are gathered from the members' own records, and the series may have further members that aren't given here. A pair of members is compared in the methods that have both. The methods disagree on it if two put it in opposite orders, each by more than any stated margin, and it's otherwise too close to tell if one is within that margin. Signs are counted likewise. A percentage is null where the mean size is within the margin. Agreement between methods doesn't show that they're right.", "quantities": [{"quantity": "the top above the free molecule, in eV", "methods_and_checks": ["Plane-wave PAW DFT. rev-vdW-DF2 made the structures and vibrations, from starts that learned potentials proposed, and r²SCAN+rVV10, optB88-vdW and RPBE are single points on those structures. optB88-vdW is close kin to rev-vdW-DF2, so their agreement shows little. RPBE has no dispersion, so it binds large fragments too weakly, to the slab and to each other. A star marks what is adsorbed. Energies are electronic, with no zero-point energy unless they say so. PET-MAD ran with D3 dispersion. A covered cell keeps its whole layer, and no barrier to getting through that is counted. Against 15 barriers of small molecules on Ru, Rh, Ir and NiAl, derived from measurements (three are those of functionals that match molecular beams, one of them RPBE), the mean absolute error was 0.41 eV (46% of the mean size) in rev-vdW-DF2, 0.50 (55%) in r²SCAN+rVV10, 0.35 (39%) in optB88-vdW and 0.16 (18%) in RPBE. On average rev-vdW-DF2 put the 7 from the gas 0.56 eV (77%) too low, the 5 splittings on the surface 0.29 eV (31%) too low and the 3 recombinations 0.28 eV (22%) too high. In rev-vdW-DF2, 29 differences between them of over 0.2 eV (0.87 on average) were 58% off, and 86% had the right sign. So rev-vdW-DF2 missed our pass mark (0.2 eV and 25%, with differences under 50% off and 85% right in sign). RPBE met it. Trends between faces are barely tested. No measured case had a halogen, a precursor or a large ligand, or was on Mo or a silicide. That check is of clean faces. Among spectators only two values were checked, water's binding among O on Ru and CO's barrier to burning among O on Rh (with 0.44 of a layer, against the measured 0.5), and the mean absolute error was 0.18 eV (20% of the mean size) in rev-vdW-DF2, 0.33 (37%) in r²SCAN+rVV10, 0.18 (21%) in optB88-vdW and 0.27 (30%) in RPBE. These are too few for a pass."], "members": [{"member": "none", "rev-vdW-DF2": -0.45, "r²SCAN+rVV10": -0.64, "optB88-vdW": -0.35, "RPBE": -0.19}, {"member": "(Cp)*, 2 in the cell, or 1.3 a nm² (Cp is cyclopentadienyl, C5H5)", "note": "Its own record lists doubts.", "rev-vdW-DF2": -0.4, "r²SCAN+rVV10": -0.59, "optB88-vdW": -0.31, "RPBE": -0.13}, {"member": "acac*, 2 in the cell, or 1.3 a nm² (acac is acetylacetonate, C5H7O2)", "note": "Its own record lists doubts.", "rev-vdW-DF2": -0.43, "r²SCAN+rVV10": -0.62, "optB88-vdW": -0.34, "RPBE": -0.14}, {"member": "hfac*, 3 in the cell, or 1.9 a nm² (hfac is hexafluoroacetylacetonate, C5HO2F6)", "note": "Its own record lists doubts.", "rev-vdW-DF2": -0.4, "r²SCAN+rVV10": -0.61, "optB88-vdW": -0.3, "RPBE": 0.02}, {"member": "CH2CHCH2*, 2 in the cell, or 2.0 a nm²", "note": "Its own record lists doubts.", "rev-vdW-DF2": -0.38, "r²SCAN+rVV10": -0.58, "optB88-vdW": -0.3, "RPBE": -0.1}, {"member": "(Cp)*, 4 in the cell, or 2.5 a nm² (Cp is cyclopentadienyl, C5H5)", "note": "Its own record lists doubts.", "rev-vdW-DF2": -0.24, "r²SCAN+rVV10": -0.42, "optB88-vdW": -0.15, "RPBE": 0.07}, {"member": "(EtCp)*, 4 in the cell, or 2.5 a nm² (EtCp is ethylcyclopentadienyl, C7H9)", "note": "Its own record lists doubts.", "rev-vdW-DF2": -0.04, "r²SCAN+rVV10": -0.22, "optB88-vdW": 0.06, "RPBE": 0.31}, {"member": "(MeCp)*, 4 in the cell, or 2.5 a nm² (MeCp is methylcyclopentadienyl, C6H7)", "note": "On the lowest proposed path DFT found no saddle, and its start relaxed straight to the products. Its own record lists doubts.", "rev-vdW-DF2": -0.03, "r²SCAN+rVV10": -0.21, "optB88-vdW": 0.07, "RPBE": 0.36}, {"member": "Me-amd*, 4 in the cell, or 2.5 a nm² (Me-amd is N,N'-dimethylacetamidinate, C4H9N2)", "note": "Its own record lists doubts.", "rev-vdW-DF2": -0.34, "r²SCAN+rVV10": -0.52, "optB88-vdW": -0.26, "RPBE": -0.01}, {"member": "acac*, 4 in the cell, or 2.5 a nm² (acac is acetylacetonate, C5H7O2)", "note": "Its own record lists doubts.", "rev-vdW-DF2": -0.3, "r²SCAN+rVV10": -0.47, "optB88-vdW": -0.21, "RPBE": 0.02}, {"member": "CH2CHCH2*, 3 in the cell, or 3.0 a nm²", "note": "The H–H distance is already 1.03 Å in the minimum before this saddle, which is past what counts as a bond. Its own record lists doubts.", "rev-vdW-DF2": -0.3, "r²SCAN+rVV10": -0.5, "optB88-vdW": -0.21, "RPBE": 0.15}, {"member": "PF3*, 3 in the cell, or 3.0 a nm²", "note": "Its own record lists doubts.", "rev-vdW-DF2": -0.45, "r²SCAN+rVV10": -0.64, "optB88-vdW": -0.37, "RPBE": -0.19}, {"member": "CHC*, 4 in the cell, or 4.0 a nm²", "note": "Its own record lists doubts.", "rev-vdW-DF2": -0.3, "r²SCAN+rVV10": -0.46, "optB88-vdW": -0.23, "RPBE": -0.03}, {"member": "Cl*, 4 in the cell, or 4.0 a nm²", "note": "Its own record lists doubts.", "rev-vdW-DF2": -0.29, "r²SCAN+rVV10": -0.47, "optB88-vdW": -0.18, "RPBE": 0.04}, {"member": "I*, 6 in the cell, or 6.0 a nm²", "note": "Its own record lists doubts.", "rev-vdW-DF2": -0.25, "r²SCAN+rVV10": -0.43, "optB88-vdW": -0.16, "RPBE": 0.08}, {"member": "Cl*, 7 in the cell, or 7.0 a nm²", "note": "Its own record lists doubts.", "rev-vdW-DF2": 0.17, "r²SCAN+rVV10": 0.06, "optB88-vdW": 0.25, "RPBE": 0.47}, {"member": "H*, 8 in the cell, or 7.9 a nm²", "note": "Its own record lists doubts.", "rev-vdW-DF2": -0.38, "r²SCAN+rVV10": -0.57, "optB88-vdW": -0.27, "RPBE": -0.1}, {"member": "NH*, 8 in the cell, or 7.9 a nm²", "note": "Its own record lists doubts. ", "rev-vdW-DF2": 0.24, "r²SCAN+rVV10": 0.04, "optB88-vdW": 0.36, "RPBE": 0.69}, {"member": "O*, 8 in the cell, or 7.9 a nm²", "note": "Its own record lists doubts. ", "rev-vdW-DF2": 0.16, "r²SCAN+rVV10": -0.05, "optB88-vdW": 0.27, "RPBE": 0.47}, {"member": "CO*, 10 in the cell, or 9.9 a nm²", "note": "Its own record lists doubts.", "rev-vdW-DF2": -0.06, "r²SCAN+rVV10": -0.28, "optB88-vdW": 0.03, "RPBE": 0.43}, {"member": "O*, 10 in the cell, or 9.9 a nm²", "note": "Its own record lists doubts. ", "rev-vdW-DF2": 0.36, "r²SCAN+rVV10": 0.15, "optB88-vdW": 0.48, "RPBE": 0.72}, {"member": "F*, 12 in the cell, or 11.9 a nm²", "note": "The saddle's mode hardly changes the reacting H–H distance, so it's mainly another motion, such as a turn, a slide or an approach to the slab. Its own record lists doubts.", "rev-vdW-DF2": 0.39, "r²SCAN+rVV10": 0.26, "optB88-vdW": 0.52, "RPBE": 0.85}, {"member": "O*, 12 in the cell, or 11.9 a nm²", "note": "Its own record lists doubts.", "rev-vdW-DF2": 0.09, "r²SCAN+rVV10": -0.14, "optB88-vdW": 0.18, "RPBE": 0.33}, {"member": "H*, 14 in the cell, or 13.9 a nm²", "note": "The saddle's mode hardly changes the reacting H–H distance, so it's mainly another motion, such as a turn, a slide or an approach to the slab. Its own record lists doubts.", "rev-vdW-DF2": -0.19, "r²SCAN+rVV10": -0.38, "optB88-vdW": -0.1, "RPBE": 0.08}], "agreement": {"margin": 0.05, "all methods but RPBE": {"on_each_member's_sign": {"agree": 18, "disagree": 3, "too_close_to_tell": 3}, "on_each_pair's_order": {"agree": 227, "disagree": 0, "too_close_to_tell": 49}}, "all methods": {"on_each_member's_sign": {"agree": 9, "disagree": 8, "too_close_to_tell": 7}, "on_each_pair's_order": {"agree": 214, "disagree": 6, "too_close_to_tell": 56}}, "r²SCAN+rVV10 against rev-vdW-DF2": {"on_each_member's_sign": {"agree": 19, "disagree": 1, "too_close_to_tell": 4}, "on_each_pair's_order": {"agree": 231, "disagree": 0, "too_close_to_tell": 45}, "mean_difference": -0.186, "mean_absolute_difference_as_percent_of_the_mean_size": 67.3, "mean_absolute_difference_in_changes_between_members_as_percent_of_their_mean_size": 9.1}, "optB88-vdW against rev-vdW-DF2": {"on_each_member's_sign": {"agree": 21, "disagree": 0, "too_close_to_tell": 3}, "on_each_pair's_order": {"agree": 231, "disagree": 0, "too_close_to_tell": 45}, "mean_difference": 0.0958, "mean_absolute_difference_as_percent_of_the_mean_size": 34.6, "mean_absolute_difference_in_changes_between_members_as_percent_of_their_mean_size": 5.5}, "RPBE against rev-vdW-DF2": {"on_each_member's_sign": {"agree": 12, "disagree": 5, "too_close_to_tell": 7}, "on_each_pair's_order": {"agree": 219, "disagree": 3, "too_close_to_tell": 54}, "mean_difference": 0.334, "mean_absolute_difference_as_percent_of_the_mean_size": 120.8, "mean_absolute_difference_in_changes_between_members_as_percent_of_their_mean_size": 27.3}}}]}